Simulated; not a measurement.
{"formula": "Hg4TeSe3", "space_group": "Pmn2_1", "property": "surface energy and work function", "of": {"face": "(1 1 0)", "termination": "HgSe, with Hg at 0.48 Å beneath it as cut"}, "method": {"name": "r²SCAN+rVV10 on a slab", "program": "dft"}, "notes": ["The cut breaks 7.1 Hg–Se (2.66 to 2.67 Å) bonds per nm², for the two new faces together.", "The slab is bare and stoichiometric. A learned potential (PET-OMat) chose its cut and starting positions, from which r²SCAN+rVV10 relaxed it.", "The values leave out spin–orbit coupling.", "The remaining notes are on the crystal's structure and ground state.", "The ground state's band edges weren't searched for again with spin–orbit coupling, so its gap with that may be too wide. The ground state's two gaps alone don't show whether spin–orbit coupling has inverted the bands."], "caution": "Some of these results are doubtful; see the notes after them.", "structure": {"cell": {"a": 8.812, "b": 7.63, "c": 7.231}, "sites": [["Hg", "2a", 0, 0.1567, 0], ["Hg", "2a", 0, 0.8169, 0.4821], ["Hg", "4b", 0.2425, 0.661, 0.9761], ["Te", "2a", 0, 0.1645, 0.6102], ["Se", "2a", 0, 0.825, 0.1116], ["Se", "4b", 0.2473, 0.3343, 0.1078]], "relaxed_in": "r²SCAN+rVV10", "starting_structure": "a calculated one from the Alexandria database", "slab": {"atoms": 32, "thickness_A": 11.5, "surface_cell": {"a": 7.23, "b": 11.66, "gamma": 90.0}}}, "values": {"surface_energy_J_per_m2": null, "work_function_eV": null}, "ground_state": {"method": "r²SCAN+rVV10", "program": "dft", "energy_above_hull_meV_per_atom": 27, "magnetic_order": "none"}, "notes_on_the_results": {"notes": ["More than 3.5 Å below the face, neighbouring atoms move 0.7 Å against each other as the slab relaxes, so it may no longer be a piece of this crystal. So its figures are unreliable, and none is given as a value.", "The remaining notes are on the crystal's structure and ground state.", "The ground state's bands, in r²SCAN+rVV10, touch or overlap only slightly, and that functional can close a real gap."], "on_the_method": {"known_error": "None applies, since it gives no value."}}, "run_times": {"this_property": ["The learned potential PET-OMat, first guess at the structure, which DFT may not use (16 atoms): 13 s on 4 vCPUs (AMD EPYC).", "The learned potential PET-OMat, screening and relaxations of candidate slabs, 4 runs (at most 112 atoms): from 57 s (1 face) to 6.2 min (13 faces) on 16 vCPUs (AMD EPYC), summing to 9.6 min.", "r²SCAN+rVV10 relaxation in a fixed cell, 4 runs (32 atoms, cell with vacuum): from 73 s (25 k-points, 6 steps) to 3.5 min (25 k-points, 11 steps) on 16 vCPUs, summing to 8.7 min.", "r²SCAN+rVV10 relaxation in a fixed cell (32 atoms, 25 k-points, cell with vacuum, 12 steps): 12 s on one H100 GPU.", "r²SCAN+rVV10 single point, 5 runs: from 36 s (16 atoms, 504 k-points) to 1.9 min (32 atoms, 56 k-points, cell with vacuum) on 16 vCPUs (AMD EPYC), summing to 6.3 min.", "r²SCAN+rVV10 single point (32 atoms, 40 k-points, cell with vacuum): 6.0 min on 4 vCPUs (Intel Xeon 6975P-C).", "r²SCAN+rVV10 single point, 2 runs (32 atoms, cell with vacuum): 5 s (56 k-points) and 6 s (64 k-points) on one H100 GPU.", "r²SCAN+rVV10 single point with band energies, 3 runs (32 atoms, cell with vacuum): from 56 s (56 k-points, bands at 16 k-points) to 4.1 min (40 k-points, bands at 14 k-points) on 16 vCPUs, summing to 7.5 min.", "Together these used 9.0 vCPU-hours and 23 s of an H100.", "These runs were for 5 cuts of its faces together."]}}